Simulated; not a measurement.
{"formula": "BaPt2P2", "space_group": "I4/mmm", "property": "optical response and colour of a metal", "method": {"name": "r²SCAN", "program": "dft", "known_error": "In our tests on 21 metals, its reflectance near 633 nm missed the measured one by 4 percentage points in the median, but by 19 to 28 in copper, TiN and AuAl₂, and in an earlier test by 38 in VN."}, "notes": ["The spectrum is that of independent particles, without local fields or spin–orbit coupling. The free electrons' damping isn't calculated, but taken as 0.1 eV. The transitions between bands are smeared by 0.1 eV, and their lifetimes, which would smooth peaks and dips, are left out.", "A reflectance is a flat surface's at normal incidence, and the colour is that of its mirror reflection in daylight. They and ε are means over polarisations. The film is free-standing and has that mean ε, and the sunlight is AM1.5G. The sphere is far smaller than the wavelength, and a value for a range is a mean over photon energy.", "The lowest plasmon is taken as the first energy at which ε₁ rises through zero with an ε₂ under 2, or under 5 if that zero is sharp. The strongest peak of energy loss can lie far higher. Over 8 eV ε₁ often grazes zero, so the plasmon can be many eV wide, and another zero could have counted. Its energy hasn't been tested against measurement."], "structure": {"cell": {"a": 4.543, "c": 10.088}, "sites": [["Ba", "2a", 0, 0, 0], ["Pt", "4e", 0, 0, 0.3293], ["P", "4d", 0, 0.5, 0.25]], "relaxed_in": "r²SCAN", "starting_structure": "a calculated one from the Alexandria database"}, "values": {"unscreened_plasma_energy_of_free_electrons_eV": 4.92, "least_unscreened_plasma_energy_over_polarisations_eV": 3.89, "polarisation_of_plasmon_and_onset": "across c", "lowest_plasmon_eV": 12.76, "interband_onset_eV": null, "reflectance_percent": {"450 nm": 42, "550 nm": 50, "633 nm": 52, "650 nm": 51}, "permittivity_at_633_nm": {"ε1": -2.4, "ε2": 13}, "interband_ε2": {"0.5 eV": 31, "0.75 eV": 17, "1 eV": 12, "1.25 eV": 9.5, "1.5 eV": 21, "2 eV": 12, "3 eV": 7.0, "5 eV": 6.2}, "plasmonic_quality_−ε1/ε2_at_633_nm": 0.19, "colour_CIELAB": {"L*": 76, "a*": -1, "b*": 8, "C*": 8}, "sunlight_absorbed_by_an_opaque_piece_percent": 47, "daylight_through_a_10_nm_film_percent": 38, "width_of_hyperbolic_range_eV": 0.0, "absorption_of_a_small_sphere_in_water_um2_per_um3": {"400 to 700 nm": 23, "700 to 1350 nm": 8.9}, "mean_interband_ε2_from_800_to_2500_nm": 16}, "ground_state": {"method": "r²SCAN", "program": "dft", "energy_above_hull_meV_per_atom": 124, "magnetic_order": "none"}, "notes_on_the_results": {"notes": ["The free electrons' plasma energy is 4.92 eV (5.4 across c and 3.9 along c). The plasmon is given for light polarised across c, where the crystal conducts best. That polarisation's ε₁ first rises through zero at 1.26 eV, but with an ε₂ of 15 that is too damped to count as a plasmon. The lowest zero that is sharp, or has little loss, is the plasmon at 12.76 eV. By axis, the lowest plasmons are: none under 8 eV (a zero at 1.26 eV is too damped) across c and 1.27 eV along c.", "Up to 8 eV, the mean ε₂ of the transitions between bands has local peaks of 21 at 1.6 eV and 7.8 at 6.5 eV. For light polarised across c, the ε₂ of the transitions between bands is already over 1 at 0.3 eV, the lowest energy that is looked at, so no onset is given. A clear window, in which it stays under 1 just above the plasmon, is looked for only where the plasmon lies under 5 eV.", "At 633 nm, by axis, ε is −8.1 + 16i across c and 8.8 + 6.3i along c. Depending on the polarisation, it reflects 62% across c and 31% along c, a contrast of 31 points.", "Between 0.5 and 5 eV, a small sphere of it in water absorbs with its most prominent peak at 1.15 eV, where its cross-section for each volume is 22 μm² per μm³ and ε is −3.2 + 2.5i for the polarisation that absorbs most. By 5 eV that cross-section has risen further, to 53. The sphere's plasmon needs ε₁ near −3.5 and a small ε₂.", "From 6.51 eV to 8 eV, the highest that is looked at, ε₁ is negative for one polarisation and positive for another, and that is the widest of several such stretches. But to count as hyperbolic it has to be larger in size than ε₂ in both, and no such range is 0.05 eV wide. Within that stretch it comes nearest at 7.99 eV, where ε is −1.8 + 5.0i across c and 1.6 + 4.6i along c."]}, "run_times": {"this_property": ["r²SCAN single point with independent-particle optics (5 atoms, 600 k-points, 75 bands, k·p interpolation between the k-points): 57 s on 4 vCPUs (Intel Xeon)."]}}